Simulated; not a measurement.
{"guest": "Ta", "face": "hexagonal MoSi₂(10-11)", "about": "Ta in place of Mo, from the face inwards. That bears on whether it gathers at the face of a growing film of MoSi2, or is buried in it. The face was cut from the crystal with a = 4.61, c = 6.60 Å, with Si outermost.", "method": "Plane-wave PAW DFT in VASP 6.6.1, with its usual datasets at 450 eV. rev-vdW-DF2 made the structures, from the proposals of the learned potential PET-MAD. RPBE, BEEF-vdW and r²SCAN+rVV10 are single points on those, with all lengths scaled to each one's own lattice. The face is an ideal one, in a small cell with no other defect, and energies are electronic unless they say otherwise. The slab is Mo18Si40, 10.2 Å thick with its lowest 18 atoms held, in a cell of 0.71 nm² by 23.8 Å. Its k-mesh is 3×3 for structures and 4×4 shifted for energies, which are extrapolated from a Gaussian smearing of 0.2 eV, and have a dipole correction. The slab's runs have no spin, and each state was tested for a magnet from one start in rev-vdW-DF2. Against rev-vdW-DF2's, lengths are +0.5% in RPBE, +0.0% in BEEF-vdW, -0.5% in r²SCAN+rVV10. The guest is counted from solid Ta, and the atom that it replaces from solid Mo, which needn't be in equilibrium with this compound.", "search": "One Mo atom was replaced in each of 4 of its planes. At each site, PET-MAD relaxed 32 starts up to 1.5 Å off the site, and DFT the lowest one or two that stayed within 2.4 Å of it and left the other atoms on theirs. Any structure in which whole planes of the film had slid was set aside, even if lower, since these values are for the unfaulted film. The guest may be lower between the atoms, on top of the face, or where a neighbour has filled the site, none of which is sought here, and nor is any barrier.", "known_errors": ["Our check against measurements, mostly quoted ones, had only lone atoms in pure metals, with no halogen and only two on a lattice site. It added the interstitials' zero-point energies. For the deepest H's energy against the enthalpy of solution in the bulk, in 14 cases (H), rev-vdW-DF2 was off by a mean 0.11 eV (24% of their mean size), and by 21% in the changes between them, which met our mark. The first figure is 42% in RPBE, 52% in BEEF-vdW and 23% in r²SCAN+rVV10. For the face's state against the deepest, beside the enthalpy of segregation, in 15 cases (C, S, Si and H), rev-vdW-DF2 was off by a mean 0.29 eV (23% of their mean size), and by 56% in the changes between them, which missed our mark. The first figure is 25% in RPBE, 25% in BEEF-vdW and 30% in r²SCAN+rVV10. Those on a lattice site were off by 0.70 eV (50%) and 0.75 eV (79%), against measurements that we had marked beforehand as weak.", "In random samples, the differences between a case's states and tops moved by a mean 0.01 eV (1% of their mean size) and at most 0.10 eV, in 174 cases, with two more k-points each way in rev-vdW-DF2. Lone atoms' formation energies then moved by a mean 0.01 eV (1% of their mean size) and at most 0.14 eV, in 171 cases. The Bader charges' grid wasn't tested.", "Our DFT code, a second code with its own datasets, differed on the energies between states and tops by a mean 0.02 eV (1% of their mean size) and at most 0.14 eV, in 122 cases, and in r²SCAN+rVV10 by a mean 0.02 eV (1% of their mean size) and at most 0.15 eV, in 122 cases. It didn't repeat the formation energies.", "On lattice sites, a larger slab moved those differences in rev-vdW-DF2 by a mean 0.11 eV (13% of their mean size) and at most 0.53 eV, in 18 cases, and the formation energies by a mean 0.09 eV (5% of their mean size) and at most 0.59 eV, in 20 cases.", "Between the atoms, a larger slab moved those differences in rev-vdW-DF2 by a mean 0.08 eV (4% of their mean size) and at most 0.37 eV, in 9 cases, and the formation energies by a mean 0.05 eV (4% of their mean size) and at most 0.20 eV, in 9 cases.", "With three times the starts, on the same potential, 1 of 119 states and 1 of 15 tops were new or over 0.05 eV lower."], "sites": [{"site_under_the_outermost_atoms_Å": 1.2, "the_guest_lies": "in the site", "formation_energy_eV": {"rev-vdW-DF2": 0.16, "RPBE": 0.18, "BEEF-vdW": 0.2, "r²SCAN+rVV10": 0.16, "range": "0.04 eV, 23% of their mean size", "signs": "agree"}, "energy_over_that_at_4.6_Å_eV": {"rev-vdW-DF2": 0.08, "RPBE": 0.07, "BEEF-vdW": 0.08, "r²SCAN+rVV10": 0.07, "range": "0.01 eV, of values near zero", "signs": "agree"}, "in_rev-vdW-DF2": {"move_off_the_site_Å": 0.12, "height_over_the_clean_face's_outermost_atoms_Å": -1.08, "nearest_neighbours_Å": {"Si": [2.56, 2.58, 2.62, 2.67, 2.68, 2.69, 2.7, 2.75], "Mo": [3.21, 3.21, 3.24]}, "bader_charge_e": 0.84, "largest_move_of_a_film_atom_Å": 0.08, "it_and_its_neighbours_Å": "Ta 0.00 0.00 -1.08; Si -2.45 -0.73 -0.95; Si -1.07 -0.29 -3.41; Si 1.85 1.78 -0.54; Si 0.07 2.43 -2.20; Si -1.30 2.06 0.02; Si 1.38 -2.01 -2.21; Si 1.38 0.47 -3.35; Si 0.05 -2.51 0.04; Mo -2.42 1.68 -2.37; Mo -1.09 -2.73 -2.38; Mo 3.18 -0.26 -1.66"}}, {"site_under_the_outermost_atoms_Å": 1.7, "the_guest_lies": "in the site", "formation_energy_eV": {"rev-vdW-DF2": -0.06, "RPBE": -0.03, "BEEF-vdW": 0.0, "r²SCAN+rVV10": -0.07, "range": "0.07 eV, of values near zero", "signs": "too near zero to tell"}, "energy_over_that_at_4.6_Å_eV": {"rev-vdW-DF2": -0.13, "RPBE": -0.14, "BEEF-vdW": -0.12, "r²SCAN+rVV10": -0.16, "range": "0.04 eV, 29% of their mean size", "signs": "agree"}, "in_rev-vdW-DF2": {"move_off_the_site_Å": 0.12, "height_over_the_clean_face's_outermost_atoms_Å": -1.55, "nearest_neighbours_Å": {"Si": [2.62, 2.62, 2.63, 2.65, 2.67, 2.68, 2.7, 2.71, 2.84], "Mo": [3.21, 3.21]}, "bader_charge_e": 0.85, "largest_move_of_a_film_atom_Å": 0.09, "it_and_its_neighbours_Å": "Ta 0.00 0.00 -1.55; Si -1.83 -1.76 -2.20; Si 2.51 -0.44 -0.96; Si 1.31 -1.98 -2.69; Si -1.80 0.72 -3.37; Si 1.27 1.71 0.05; Si -1.42 2.05 -0.57; Si -0.07 -2.50 -0.53; Si -0.02 2.44 -2.72; Si 1.37 0.40 -4.01; Mo -3.18 0.27 -1.21; Mo 2.44 1.92 -2.37"}}, {"site_under_the_outermost_atoms_Å": 2.4, "the_guest_lies": "in the site", "formation_energy_eV": {"rev-vdW-DF2": 0.28, "RPBE": 0.32, "BEEF-vdW": 0.32, "r²SCAN+rVV10": 0.3, "range": "0.04 eV, 13% of their mean size", "signs": "agree"}, "energy_over_that_at_4.6_Å_eV": {"rev-vdW-DF2": 0.2, "RPBE": 0.21, "BEEF-vdW": 0.2, "r²SCAN+rVV10": 0.21, "range": "0.01 eV, 5% of their mean size", "signs": "agree"}, "in_rev-vdW-DF2": {"move_off_the_site_Å": 0.06, "height_over_the_clean_face's_outermost_atoms_Å": -2.31, "nearest_neighbours_Å": {"Si": [2.54, 2.57, 2.61, 2.64, 2.66, 2.68, 2.71, 2.73, 2.78, 2.79], "Mo": [3.12, 3.14, 3.15, 3.17]}, "bader_charge_e": 0.81, "largest_move_of_a_film_atom_Å": 0.1, "it_and_its_neighbours_Å": "Ta 0.00 0.00 -2.31; Si -1.08 -1.56 -4.01; Si -2.49 0.53 -2.71; Si 2.50 0.76 -2.21; Si 1.35 -1.98 -3.42; Si 1.42 0.39 -4.52; Si 1.16 0.31 0.08; Si -1.23 -0.22 0.08; Si 0.03 2.49 -3.43; Si -1.31 2.03 -0.94; Si 0.03 -2.40 -0.90; Mo -1.06 0.90 -5.11; Mo 2.42 -1.67 -1.20; Mo 1.09 2.74 -1.21; Mo -2.43 -1.93 -1.67"}}, {"site_under_the_outermost_atoms_Å": 4.6, "the_guest_lies": "in the site", "formation_energy_eV": {"rev-vdW-DF2": 0.07, "RPBE": 0.11, "BEEF-vdW": 0.12, "r²SCAN+rVV10": 0.09, "range": "0.05 eV, of values near zero", "signs": "agree"}, "in_rev-vdW-DF2": {"move_off_the_site_Å": 0.03, "height_over_the_clean_face's_outermost_atoms_Å": -4.54, "nearest_neighbours_Å": {"Si": [2.57, 2.6, 2.61, 2.63, 2.67, 2.68, 2.71, 2.72, 2.76, 2.77], "Mo": [3.15, 3.15, 3.18, 3.18]}, "bader_charge_e": 0.81, "largest_move_of_a_film_atom_Å": 0.06, "it_and_its_neighbours_Å": "Ta 0.00 0.00 -4.54; Si 1.79 1.76 -4.01; Si -2.49 -0.76 -4.51; Si -1.09 -0.28 -6.89; Si 1.74 -0.66 -2.69; Si -0.04 -2.38 -3.32; Si 0.05 2.42 -5.70; Si 1.33 0.45 -6.86; Si 1.38 -2.04 -5.71; Si -1.39 -0.42 -2.20; Si -1.38 2.07 -3.33; Mo -1.10 -2.72 -5.66; Mo -2.43 1.67 -5.65; Mo 3.11 -0.25 -5.13; Mo 0.43 1.32 -1.67"}}], "run_times": ["rev-vdW-DF2 single points on a crystal at several volumes in VASP, 3 runs (1 to 9 atoms): 353 to 502 s each on 16 vCPUs (AMD EPYC, Intel Xeon).", "RPBE single points on a crystal at several volumes in VASP, 3 runs (1 to 9 atoms): 25 to 166 s each on 16 vCPUs (AMD EPYC, Intel Xeon).", "BEEF-vdW single points on a crystal at several volumes in VASP, 3 runs (1 to 9 atoms): 386 to 733 s each on 16 vCPUs (AMD EPYC).", "r²SCAN+rVV10 single points on a crystal at several volumes in VASP, 3 runs (1 to 9 atoms): 94 to 584 s each on 16 vCPUs (AMD EPYC).", "a search with the learned potential PET-MAD, 5 runs (58 atoms): 47 to 80 s each on 16 vCPUs (AMD EPYC, Intel Xeon).", "rev-vdW-DF2 relaxation of a slab in VASP, with the learned potential PET-MAD choosing the steps, 7 runs (58 atoms): 481 to 1,277 s each on 16 vCPUs (AMD EPYC, Intel Xeon).", "rev-vdW-DF2 single point on a slab in VASP, with Bader's charges by critic2, 5 runs (58 atoms): 333 to 535 s each on 16 vCPUs (AMD EPYC).", "RPBE, BEEF-vdW and r²SCAN+rVV10 single points on a slab in VASP, 5 runs (58 atoms): 1,697 to 2,885 s each on 16 vCPUs (AMD EPYC, Intel Xeon).", "rev-vdW-DF2 test for spin in VASP, 5 runs (58 atoms): 837 to 1,512 s each on 16 vCPUs (AMD EPYC, Intel Xeon)."]}